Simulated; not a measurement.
{"formula": "LaNi12B6", "space_group": "Cmc2_1", "property": "relaxed structure and ground state", "method": {"name": "BLYP", "program": "dft", "in_general": "The crystal is relaxed with density functional theory in a plane-wave PAW code, using BLYP, a GGA functional, with spin. DFT starts from a learned potential's guess (PET-MAD or PET-OMat) where that lies near the starting structure, and from the starting structure too where the guess goes far. A few collinear magnetic orders are tried wherever a moment survives, and the relaxation keeps the starting symmetry unless such an order lowers it. All this is at 0 K, for perfectly ordered crystals, without zero-point energy, spin–orbit coupling, a Hubbard U or long-range dispersion forces."}, "values": {"volume_Å3_per_atom": 10.92, "density_g_per_cm3": 7.27, "formation_energy_eV_per_atom": -0.345, "band_gap_eV": 0.0, "magnetic_order": "none"}, "structure": {"cell": {"a": 9.757, "b": 7.538, "c": 11.282}, "sites": [["La", "4a", 0, 0.1672, -0.001], ["Ni", "4a", 0, 0.2277, 0.3974], ["Ni", "4a", 0, 0.4257, 0.5857], ["Ni", "8b", 0.1338, 0.0171, 0.2379], ["Ni", "8b", 0.1336, 0.3266, 0.7651], ["Ni", "8b", 0.1326, 0.3448, 0.225], ["Ni", "8b", 0.1813, 0.1883, 0.5608], ["Ni", "8b", 0.1891, 0.4671, 0.4328], ["B", "4a", 0, 0.1628, 0.6728], ["B", "4a", 0, 0.4869, 0.3335], ["B", "8b", 0.2032, 0.1876, 0.3771], ["B", "8b", 0.21, 0.4679, 0.6116]], "relaxed_in": "BLYP", "starting_structure": "a measured one from the Crystallography Open Database", "before_relaxation": {"space_group": "Cmc2_1", "cell": {"a": 9.598, "b": 7.414, "c": 11.075}, "sites": [["La", "4a", 0, 0.1672, 0], ["Ni", "4a", 0, 0.2219, 0.3993], ["Ni", "4a", 0, 0.4324, 0.5837], ["Ni", "8b", 0.1322, 0.0126, 0.2455], ["Ni", "8b", 0.1316, 0.3267, 0.7647], ["Ni", "8b", 0.133, 0.3425, 0.225], ["Ni", "8b", 0.182, 0.1872, 0.5621], ["Ni", "8b", 0.1919, 0.4661, 0.4317], ["B", "4a", 0, 0.167, 0.667], ["B", "4a", 0, 0.486, 0.34], ["B", "8b", 0.205, 0.197, 0.376], ["B", "8b", 0.216, 0.457, 0.614]]}}, "measured": ["Measured at an unlisted temperature: a = 9.598 Å, b = 7.414 Å and c = 11.075 Å (Izvestiya Akademii Nauk SSSR, Neorganicheskie Materialy 26, 2220, 1990; COD 1511616). The relaxed volume is 5.3% larger. In the measured cell, the relaxed fractional coordinates put every atom within 0.10 Å of its measured place."], "notes_on_the_results": {"notes": ["Relaxed LaNi₁₂B₆: space group Cmc2_1, 38 atoms in the primitive cell, 10.92 Å³ per atom, 7.27 g/cm³", "Neighbours: La has 18 Ni at 3.16 to 3.51 Å and 6 B at 3.17 to 3.39 Å [5 more B at 3.60 to 3.68 Å]. Ni1 has 3 B (2 at 2.02 and 1 at 2.08 Å), 9 Ni at 2.50 to 2.73 Å and 1 La at 3.19 Å. Ni2 has 3 B (2 at 2.09 and 1 at 2.21 Å), 9 Ni at 2.52 to 2.67 Å and 1 La at 3.22 Å [2 more B at 2.87 to 2.88 Å]. Ni3 has 3 B (1 at 2.02, 1 at 2.09 and 1 at 2.14 Å), 8 Ni at 2.47 to 2.82 Å and 2 La at 3.20 and 3.51 Å [2 more Ni at 3.49 to 3.59 Å]. Ni4 has 4 B at 2.04 to 2.16 Å, 8 Ni at 2.51 to 2.66 Å and 1 La at 3.18 Å. Ni5 has 3 B (1 at 2.05, 1 at 2.08 and 1 at 2.20 Å), 9 Ni at 2.47 to 2.67 Å and 1 La at 3.16 Å. Ni6 and Ni7 have 4 B at 2.03 to 2.20 Å, 7 Ni at 2.51 to 2.82 Å and 2 La at 3.28 to 3.40 Å [more Ni from 3.39 Å]. B1, B2, B3 and B4 have 7 Ni at 2.02 to 2.21 Å and 1 La at 3.17 to 3.39 Å.", "Formation energy: −0.345 eV per atom, from double hcp La (space group P6_3/mmc), ferromagnetic fcc Ni (space group Fm-3m) and α-rhombohedral B (space group R-3m).", "Magnetism: no moments. No lower state came from starting with parallel spins.", "Band gap (BLYP): none, so it is a metal. The density of states at the Fermi level, averaged over about 0.1 eV, is 0.45 per eV per atom."]}, "run_times": {"this_calculation": ["The learned potential PET-OMat, first guess at the structure, which DFT may not use (38 atoms): 15 s on 4 vCPUs (AMD EPYC).", "BLYP single point, 2 runs (38 atoms): 43 s (96 k-points, light settings) and 59 s (32 k-points, spin-polarised) on 4 vCPUs (AMD EPYC).", "BLYP single point, 3 runs (38 atoms): from 38 s to 49 s (both of those: 96 k-points, spin-polarised, light settings) on 16 vCPUs, summing to 2.2 min.", "BLYP relaxation (38 atoms, 108 k-points, 6 steps): 71 s on 16 vCPUs (AMD EPYC).", "BLYP single point with band energies (38 atoms, 144 k-points, bands at 122 k-points): 1.7 min on 16 vCPUs (AMD EPYC).", "Together these used 89 vCPU-minutes."]}}